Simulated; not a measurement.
{"conductor": "Al3Sc (L12)", "space_group": "Pm-3m (221)", "shape": "a free-standing (100) film with both faces ending in Al", "atoms_in_the_bare_cut's_repeat": "Al5Sc", "cover_on_the_upper_face": "N", "nominal_thickness_nm_at_r²SCAN's_lattice": 0.61, "series": ["The (100) films of Al3Sc (L12) with both faces ending in Al, with N on the upper face", "Covers on the 0.61 nm (100) film of Al3Sc (L12) with both faces ending in Al"], "about": "The ballistic conductance counts the channels that are open along the current, with the atoms at rest. It's the most that this perfect periodic structure could pass, with ideal contacts, and isn't a resistivity: a real line conducts far less once it's longer than a mean free path, and roughness can scatter its surface's states most.", "method": "Plane-wave PAW DFT in VASP, in r²SCAN, PBEsol and RPBE, at 450 eV, with the datasets N, Al and Sc_sv, about 13 Å of vacuum and no dipole correction. The structure is r²SCAN's, and in PBEsol and RPBE it's scaled evenly to that method's own bulk volume, without being relaxed again. The self-consistent run, which gives the work function, has a Gaussian smearing of 0.06 eV, and k-points that span 60 Å or more. In its fixed potential we took the bands and their slopes at 666 k-points in r²SCAN, on a mesh that is 4 times as fine near the Fermi level. Our own script then continued each level linearly across its cell of that mesh, found the chemical potential at 300 K, and averaged the number of open channels over the electrons' energies. The bulk's values are calculated likewise, along the same direction. The nominal thickness is that of a layer that holds the conductor's atoms at the bulk's mean volume for an atom. The adsorption energy is over the bare film and half of a molecule of N2, at 0 K and with no zero-point energy, so a negative one binds. 1 fΩ m² is 10⁻¹⁵ Ω m², and one quantum is 77.5 µS.", "structure_found_by": "It's a flat cut through the crystal. It keeps r²SCAN's bulk lattice along its plane, in the shortest repeat. PBEsol relaxed all its atoms, both as cut and from a shaken start with no symmetry. The shaken one ended no lower, to within 4 meV, so r²SCAN then relaxed the other. Longer repeats and other packings weren't searched, so it needn't be the lowest form, and a real film might reconstruct or break up. One N atom in each repeat was then set on the upper face at 6 places in turn, and the whole film was shaken and relaxed in PBEsol. Those ended up to 0.49 eV apart, and r²SCAN relaxed the lowest, in any symmetry that it nearly had and that cost it no energy. Other coverages, other orders and starts beneath the face weren't tried. The cover has one atom in each repeat of the bare film, or 6.0 per nm². It's perfectly ordered, so it changes the bands but scatters nothing. Its atoms lie 4.1 Å apart, in rows that are 4.1 Å apart and run at 0° to [010] and 45° to [011]. r²SCAN's relaxation has 0.1 eV of smearing, and k-points that span 40 Å or more. With those it also tried a start with parallel moments. No moment of 0.1 μB stayed that lowers the cell by 3 meV, so the final runs start with no spin.", "tests": "Our sums gave free electrons' exact conductance within 1% in one, two and three dimensions, but they can miscount at a node or a small gap, usually upwards, unless the mesh there is very fine. Several metals' bulk conductances are within about 1% of those that a second code, our DFT code, gave by another method, and CoSi's and CuAl2's within 3%. A finer mesh moved most tested bulks' by at most about 1%. In seven films, of Cu, Ru, Mo, NiAl, MoP, CoSi and NbAs, a cutoff of 600 eV, 5 Å more vacuum, denser k-points or a finer mesh for the bands moved r²SCAN's conductance by at most 1.1%, its excess energy by 0.4% and its work function by 0.03 eV (0.7%). ", "lab_check": "The conductance hasn't been checked against measurements. The work functions missed our check, on 24 clean faces of ten elements, in films of 1.5 nm or more, against Derry, Kern and Worth's recommended values (as arXiv:1902.07811 quotes them). On average r²SCAN's were 0.28 eV (5.9%) off, PBEsol's 0.20 eV (4.2%) and RPBE's 0.41 eV (8.7%), mostly too low, where our mark was 5%. Their changes between faces were 38 to 43% off, against a mark of 35%, though about 89% had the right sign.", "results": {"r²SCAN": {"ballistic_conductance_along": {"[010]": {"in_quanta_of_2e2_over_h_per_nm_of_width": 2.89, "per_area_of_the_cross_section_per_fOhm_m2": 0.365, "the_bulk's_per_fOhm_m2": 0.581, "over_the_bulk's": 0.629, "over_the_bare_film's": 0.548, "quanta_with_the_chemical_potential_shifted_by_eV": {"-0.2": 4.46, "-0.1": 3.64, "+0.1": 2.85, "+0.2": 2.96}, "conductivity_over_the_bulk's_if_all_states_had_one_lifetime": 0.374}, "[011]": {"in_quanta_of_2e2_over_h_per_nm_of_width": 2.73, "per_area_of_the_cross_section_per_fOhm_m2": 0.345, "the_bulk's_per_fOhm_m2": 0.571, "over_the_bulk's": 0.604, "over_the_bare_film's": 0.501, "quanta_with_the_chemical_potential_shifted_by_eV": {"-0.2": 4.56, "-0.1": 3.58, "+0.1": 2.69, "+0.2": 2.77}, "conductivity_over_the_bulk's_if_all_states_had_one_lifetime": 0.374}}, "density_of_states_at_the_chemical_potential_per_eV_and_atom_of_the_conductor": 0.357, "the_bulk's_density_of_states": 0.291, "mean_of_the_two_faces'_work_functions_eV": 4.35, "adsorption_energy_eV_per_atom": -1.17}, "PBEsol": {"lengths_scaled_by": 0.9967, "ballistic_conductance_along": {"[010]": {"in_quanta_of_2e2_over_h_per_nm_of_width": 2.86, "per_area_of_the_cross_section_per_fOhm_m2": 0.363, "the_bulk's_per_fOhm_m2": 0.584, "over_the_bulk's": 0.621, "over_the_bare_film's": 0.534, "quanta_with_the_chemical_potential_shifted_by_eV": {"-0.2": 4.6, "-0.1": 3.59, "+0.1": 2.84, "+0.2": 2.96}, "conductivity_over_the_bulk's_if_all_states_had_one_lifetime": 0.357}, "[011]": {"in_quanta_of_2e2_over_h_per_nm_of_width": 2.68, "per_area_of_the_cross_section_per_fOhm_m2": 0.34, "the_bulk's_per_fOhm_m2": 0.576, "over_the_bulk's": 0.59, "over_the_bare_film's": 0.483, "quanta_with_the_chemical_potential_shifted_by_eV": {"-0.2": 4.63, "-0.1": 3.5, "+0.1": 2.67, "+0.2": 2.77}, "conductivity_over_the_bulk's_if_all_states_had_one_lifetime": 0.357}}, "density_of_states_at_the_chemical_potential_per_eV_and_atom_of_the_conductor": 0.394, "the_bulk's_density_of_states": 0.31, "mean_of_the_two_faces'_work_functions_eV": 4.34, "adsorption_energy_eV_per_atom": -1.21}, "RPBE": {"lengths_scaled_by": 1.0122, "ballistic_conductance_along": {"[010]": {"in_quanta_of_2e2_over_h_per_nm_of_width": 2.83, "per_area_of_the_cross_section_per_fOhm_m2": 0.353, "the_bulk's_per_fOhm_m2": 0.574, "over_the_bulk's": 0.615, "over_the_bare_film's": 0.51, "quanta_with_the_chemical_potential_shifted_by_eV": {"-0.2": 4.37, "-0.1": 3.43, "+0.1": 2.79, "+0.2": 2.99}, "conductivity_over_the_bulk's_if_all_states_had_one_lifetime": 0.355}, "[011]": {"in_quanta_of_2e2_over_h_per_nm_of_width": 2.71, "per_area_of_the_cross_section_per_fOhm_m2": 0.338, "the_bulk's_per_fOhm_m2": 0.562, "over_the_bulk's": 0.602, "over_the_bare_film's": 0.473, "quanta_with_the_chemical_potential_shifted_by_eV": {"-0.2": 4.46, "-0.1": 3.37, "+0.1": 2.68, "+0.2": 2.89}, "conductivity_over_the_bulk's_if_all_states_had_one_lifetime": 0.355}}, "density_of_states_at_the_chemical_potential_per_eV_and_atom_of_the_conductor": 0.434, "the_bulk's_density_of_states": 0.328, "mean_of_the_two_faces'_work_functions_eV": 4.2, "adsorption_energy_eV_per_atom": -0.62}}, "agreement_on_the_conductance_per_area": {"[010]": {"range_across_methods_as_percent_of_their_mean": 3, "it_is": "below the bulk's in every method"}, "[011]": {"range_across_methods_as_percent_of_their_mean": 2, "it_is": "below the bulk's in every method"}}, "inside_the_film": {"about": "In r²SCAN. The shares of the conductance along [010] weigh each state by its projections on the atoms' spheres, which favour d orbitals.", "layers": 3, "spacings_of_the_top_layers_in_the_bulk_and_here_A": [[2.043, 2.119], [2.043, 2.155]], "the_cover": {"atoms_per_nm2": 6.0, "height_over_the_conductor's_highest_atom_A": 0.3, "bonds_within_1.25_times_its_shortest_A": {"Al": [2.07, 2.07, 2.07, 2.07], "Sc": [2.44]}, "percent_of_the_conductance": 13.2}, "percent_of_the_conductance_by_layer_from_the_top": [["Al2", 15.6], ["AlSc", 54.7], ["Al2", 16.5]]}, "structure_in_r²SCAN": {"repeat_A": [[4.0866, 0.0, 0.0], [0.0, 4.0866, 0.0]], "currents'_directions": {"[010]": [1.0, 0.0, 0.0], "[011]": [0.707, 0.707, 0.0]}, "atoms_A": [["Al", 2.145, 4.192, 7.483], ["Al", 0.102, 2.148, 7.483], ["Al", 2.145, 2.148, 9.657], ["Sc", 0.102, 4.192, 9.618], ["Al", 2.145, 4.192, 11.757], ["Al", 0.102, 2.148, 11.757], ["N", 0.102, 0.105, 12.057]]}, "run_times": ["r²SCAN relaxation of a bulk crystal, in VASP, 3 runs (1 to 4 atoms): 12 to 28 s each on 16 vCPUs (AMD EPYC).", "r²SCAN bands of a bulk crystal, in VASP (4 atoms): 249 s on 32 vCPUs (Intel Xeon).", "PBEsol relaxation of a bulk crystal, in VASP, 4 runs (1 to 4 atoms): 6 to 19 s each on 16 vCPUs (AMD EPYC).", "PBEsol bands of a bulk crystal, in VASP (4 atoms): 132 s on 32 vCPUs (AMD EPYC).", "RPBE relaxation of a bulk crystal, in VASP, 4 runs (1 to 4 atoms): 6 to 17 s each on 16 vCPUs (AMD EPYC).", "RPBE bands of a bulk crystal, in VASP (4 atoms): 50 s on 32 vCPUs (AMD EPYC).", "PBEsol relaxation of a film, in VASP, 9 runs (6 to 7 atoms): 23 to 689 s each on 16 vCPUs (AMD EPYC, Intel Xeon).", "r²SCAN relaxation of a film, in VASP, 2 runs (6 to 7 atoms): 47 to 65 s each on 16 vCPUs (AMD EPYC).", "r²SCAN single point of a film, in VASP, 3 runs (6 to 7 atoms): 75 to 135 s each on 16 vCPUs (AMD EPYC).", "r²SCAN bands of a film, in VASP, 2 runs (6 to 7 atoms): 908 to 1,227 s each on 16 vCPUs (AMD EPYC).", "r²SCAN single point of a bulk crystal, in VASP, 2 runs (1 to 4 atoms): 20 to 131 s each on 16 vCPUs (AMD EPYC).", "PBEsol bands of a film, in VASP, 2 runs (6 to 7 atoms): 470 to 675 s each on 16 vCPUs (AMD EPYC).", "PBEsol single point of a bulk crystal, in VASP, 2 runs (1 to 4 atoms): 5 to 25 s each on 16 vCPUs (AMD EPYC).", "RPBE bands of a film, in VASP, 2 runs (6 to 7 atoms): 384 to 557 s each on 16 vCPUs (AMD EPYC, Intel Xeon).", "RPBE single point of a bulk crystal, in VASP, 2 runs (1 to 4 atoms): 37 to 124 s each on 16 vCPUs (AMD EPYC).", "r²SCAN relaxation of a molecule, in VASP, 2 runs (2 atoms): 21 to 35 s each on 16 vCPUs (AMD EPYC).", "r²SCAN single point of a molecule, in VASP (2 atoms): 20 s on 16 vCPUs (AMD EPYC).", "PBEsol single point of a film, in VASP (6 atoms): 40 s on 16 vCPUs (Intel Xeon).", "PBEsol relaxation of a molecule, in VASP, 2 runs (2 atoms): 8 to 25 s each on 16 vCPUs (AMD EPYC, Intel Xeon).", "PBEsol single point of a molecule, in VASP (2 atoms): 11 s on 16 vCPUs (AMD EPYC).", "RPBE single point of a film, in VASP (6 atoms): 44 s on 16 vCPUs (AMD EPYC).", "RPBE relaxation of a molecule, in VASP, 2 runs (2 atoms): 7 to 18 s each on 16 vCPUs (AMD EPYC, Intel Xeon).", "RPBE single point of a molecule, in VASP (2 atoms): 19 s on 16 vCPUs (AMD EPYC)."]}